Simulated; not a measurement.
{"material": "amorphous SiO₂/largely crystalline HfO₂ with an oxide layer of 75% Ta and 25% Ce", "family": "dipole layers between amorphous silica and largely crystalline hafnia", "design": {"dopant": "Ce", "codopant": "Ta", "share": 75}, "added_cations_1e14_per_cm2": {"Ce": 1.81, "Ta": 5.44}, "method": "Learned potentials made this structure. NEP89 quenched the two films, and PET-MAD relaxed them, and then, with every mass set to 25 u, melted the middle of the stack at 5000 K, held it at 3200 K for 4.5 ps, cooled it to 1400 K in 9 ps and then to 100 K, and relaxed it. r²SCAN at 500 eV (PAW, Γ point, dipole correction) then relaxed it for up to 12 steps, towards 0.12 eV/Å. Atoms tagged 0 stayed where the potentials put them, and those tagged 2 moved as one body. The undoped stacks' and crystalline oxides' values were calculated beforehand in the DFT code, with the same PAW files. A threshold shift is the vacuum step of a blank, which is the same stack with a layer of HfO₂, less this stack's.", "check_against_measurements": "This method missed its check: for six elements, differences between mean shifts were 0.32 V off, where 0.25 was allowed and predicting no change gives 0.44. That supports a large change's direction, and not its size. The other quantities are unchecked. No measured shift was compared for Ce.", "limits": "There is no silicon channel, gate metal or fixed charge, and the layer was put at the interface by hand. The potentials have no explicit long-range electrostatics. PET-MAD's energies favour large dipoles more than r²SCAN's do, so it probably exaggerates differences between layers. The slab's free faces can set its gap. The melt's height is fixed by an assumed volume for each oxide, which the added thickness mostly repeats.", "note": "This is one small glass. Its step scatters from glass to glass by 0.6 to 1.2 V, depending on the layer, so only the mean of many is a prediction. A state's shares are as the DFT code divides it among the atoms, and another division would give other shares.", "zero_of_the_shifts": "The blank only adds HfO₂ to HfO₂, which should shift nothing, yet its vacuum step lies 0.26 ± 0.05 V from that of the stack with no layer, for an unknown cause. So the zero of these shifts is unsure by about that much, and those from the blank were mostly more negative than the measured ones.", "threshold_shift_of_all_cells_V": {"mean": -0.377, "standard_error": 0.063, "cells": 125, "mean_from_the_stack_with_no_layer": -0.113}, "r2SCAN": {"vacuum_step_hafnia_less_silica_eV": -1.839, "slab_gap_eV": 1.421, "highest_filled_state_shares": {"Si": 0.0, "O": 0.94, "Hf": 0.02, "Ta": 0.03, "Ce": 0.01}, "lowest_empty_state_shares": {"Si": 0.0, "O": 0.03, "Hf": 0.0, "Ta": 0.0, "Ce": 0.96}, "threshold_shift_V": 0.366, "largest_force_left_eV_per_angstrom": 0.118, "dopants": {"Ce": {"effective_coordination_number": 5.08, "oxygen_bond_angstrom": 2.258, "share_of_its_oxygens_on_Si": 0.45, "share_of_its_oxygens_on_Hf": 0.27}, "Ta": {"effective_coordination_number": 4.9, "oxygen_bond_angstrom": 1.936, "share_of_its_oxygens_on_Si": 0.12, "share_of_its_oxygens_on_Hf": 0.65}}, "Si_O_Si_bridges": 43, "oxygens_on_one_Si": 10, "O_O_bonds": 0}, "structure_from_the_learned_potentials": {"cell_angstrom": [10.5, 10.5, 30.0], "elements": "Si Si O O O O O Si O O Si O O O Si O O O Si O O Si Si O O O O Si O O O O Si O Si O Si O Si O O O O O Si O Si Si Si O O Si Si O O O O O O Si O O O O O Si O Si Si O Si O O O O Hf O Hf Hf Hf O O O O O O Hf Hf Hf O O O Hf Hf Hf O O O O O Hf O O O O Hf Hf O O Hf O Hf O O O Hf Hf O O O Hf Hf O O Hf O Hf Hf O Hf O Hf O O O O O O O O O O O O O Ta O Ta O O O O O O Ce O Ta O O O Ta Ta O O Ta O O O O Ce O", "tags": "000111010100000011001001000110110001111011011111100000000101101100010110222122122112112112122112112122221111222212121212121111222122111111112222111111111111111111111111111", "positions_angstrom": [[7.484, 8.54, 6.317], [7.099, 0.85, 6.306], [1.597, 6.34, 5.975], [5.189, 10.331, 11.685], [6.535, 6.362, 16.436], [7.945, 0.223, 11.769], [4.735, 9.194, 8.984], [1.201, 10.318, 13.015], [6.748, 2.186, 5.439], [9.806, 1.988, 11.335], [2.865, 2.581, 6.442], [6.34, 3.605, 7.55], [8.898, 7.745, 6.364], [1.711, 3.65, 6.005], [1.023, 4.974, 6.616], [5.766, 0.5, 7.206], [9.187, 1.564, 15.197], [0.544, 4.325, 12.468], [5.43, 6.338, 6.081], [4.28, 2.982, 5.802], [6.285, 2.268, 11.069], [6.027, 9.98, 8.456], [9.657, 0.68, 8.136], [9.951, 4.475, 9.909], [5.428, 6.012, 7.696], [2.886, 7.628, 7.932], [1.308, 4.886, 8.218], [10.314, 6.019, 16.212], [1.071, 6.304, 10.677], [9.919, 5.189, 6.425], [6.704, 0.283, 9.617], [9.712, 6.596, 12.569], [6.574, 5.019, 8.333], [10.076, 2.051, 8.93], [5.82, 3.424, 6.009], [1.61, 2.954, 10.27], [6.496, 0.675, 11.161], [9.399, 6.812, 15.145], [0.683, 5.931, 12.233], [6.456, 7.503, 5.651], [3.401, 1.089, 10.313], [7.22, 7.004, 13.797], [7.07, 8.876, 7.865], [1.072, 9.364, 14.344], [5.619, 3.735, 10.895], [6.477, 4.712, 9.898], [8.67, 6.291, 13.783], [3.607, 10.27, 11.242], [9.429, 0.366, 11.102], [3.097, 2.569, 8.042], [2.08, 8.963, 5.846], [1.762, 10.338, 6.676], [2.645, 7.499, 6.327], [8.332, 1.097, 7.326], [2.472, 10.2, 8.12], [7.482, 9.965, 5.506], [10.321, 6.966, 8.375], [2.868, 9.008, 10.446], [4.007, 6.961, 5.638], [0.415, 5.699, 9.33], [2.756, 10.205, 12.602], [2.395, 1.121, 5.921], [9.476, 10.305, 9.536], [4.145, 3.592, 10.227], [0.201, 0.15, 7.006], [9.241, 6.435, 7.254], [7.943, 5.784, 7.946], [10.495, 2.947, 10.175], [3.154, 8.936, 8.854], [0.039, 9.991, 11.928], [3.049, 2.541, 9.674], [5.884, 4.93, 5.353], [5.565, 4.232, 22.63], [5.567, 7.733, 22.624], [8.093, 0.739, 22.825], [5.842, 7.828, 20.347], [8.09, 7.737, 22.821], [4.309, 0.733, 24.208], [2.468, 2.381, 19.227], [9.558, 4.235, 24.22], [2.839, 7.73, 22.815], [6.828, 5.948, 20.988], [1.593, 5.944, 21.0], [0.318, 0.746, 22.626], [2.724, 3.286, 14.622], [0.694, 1.178, 18.752], [4.31, 4.231, 24.213], [6.559, 3.88, 14.037], [7.758, 2.366, 18.834], [5.598, 2.485, 24.587], [1.235, 1.736, 16.111], [0.314, 4.233, 22.637], [9.559, 7.736, 24.208], [8.202, 5.866, 19.072], [0.17, 4.38, 20.514], [3.159, 2.479, 24.642], [6.55, 4.389, 18.717], [9.701, 6.354, 20.341], [0.35, 9.488, 24.57], [4.453, 7.519, 14.707], [1.727, 9.484, 23.103], [0.316, 7.732, 22.626], [2.843, 0.736, 22.817], [3.16, 9.481, 24.629], [9.774, 9.113, 19.952], [5.432, 0.666, 20.508], [5.487, 4.422, 20.532], [1.158, 2.509, 20.924], [8.409, 5.991, 24.641], [9.562, 0.737, 24.211], [5.569, 0.743, 22.628], [1.723, 2.483, 23.116], [9.503, 5.882, 17.574], [5.598, 9.484, 24.575], [6.408, 2.541, 20.768], [6.975, 5.985, 23.113], [10.48, 0.486, 20.462], [8.09, 4.236, 22.833], [1.379, 4.271, 18.902], [3.16, 5.986, 24.639], [5.476, 4.716, 16.906], [6.977, 9.488, 23.112], [8.813, 3.991, 19.904], [3.69, 5.848, 17.233], [7.042, 1.009, 15.46], [3.79, 3.327, 17.156], [4.307, 7.73, 24.203], [1.722, 5.98, 23.115], [8.411, 9.486, 24.639], [2.783, 5.818, 19.033], [0.349, 5.988, 24.587], [6.974, 2.487, 23.118], [3.636, 1.376, 20.431], [4.439, 6.359, 20.07], [9.401, 2.889, 17.711], [1.498, 9.476, 21.04], [4.932, 4.771, 14.933], [10.451, 9.79, 16.981], [6.638, 9.559, 21.055], [2.977, 9.307, 16.724], [8.411, 2.486, 24.647], [5.598, 5.984, 24.58], [0.35, 2.483, 24.59], [2.839, 4.232, 22.83], [0.573, 4.746, 15.573], [9.971, 1.296, 16.972], [1.153, 7.035, 16.318], [1.302, 8.91, 16.139], [5.626, 8.922, 16.891], [8.715, 1.245, 20.093], [6.719, 1.974, 13.778], [6.628, 3.193, 16.129], [1.86, 6.429, 13.242], [8.426, 4.662, 13.909], [2.968, 5.706, 14.901], [6.928, 9.614, 14.884], [3.186, 2.07, 15.986], [1.065, 1.356, 13.406], [1.616, 7.52, 18.968], [5.848, 1.059, 18.539], [4.584, 10.209, 17.668], [0.538, 7.855, 20.455], [4.801, 0.935, 15.872], [3.742, 3.979, 19.744], [6.164, 7.849, 15.249], [3.096, 1.034, 17.809], [8.08, 0.82, 17.336], [5.634, 4.39, 12.349], [4.623, 9.387, 19.426], [0.198, 3.049, 14.13], [7.136, 7.51, 18.971]]}, "structure_after_r2SCAN": {"cell_angstrom": [10.5, 10.5, 30.0], "elements": "Si Si O O O O O Si O O Si O O O Si O O O Si O O Si Si O O O O Si O O O O Si O Si O Si O Si O O O O O Si O Si Si Si O O Si Si O O O O O O Si O O O O O Si O Si Si O Si O O O O Hf O Hf Hf Hf O O O O O O Hf Hf Hf O O O Hf Hf Hf O O O O O Hf O O O O Hf Hf O O Hf O Hf O O O Hf Hf O O O Hf Hf O O Hf O Hf Hf O Hf O Hf O O O O O O O O O O O O O Ta O Ta O O O O O O Ce O Ta O O O Ta Ta O O Ta O O O O Ce O", "tags": "000111010100000011001001000110110001111011011111100000000101101100010110222122122112112112122112112122221111222212121212121111222122111111112222111111111111111111111111111", "positions_angstrom": [[7.484, 8.54, 6.317], [7.099, 0.85, 6.306], [1.597, 6.34, 5.975], [5.12, 10.376, 11.693], [6.386, 6.93, 16.479], [7.873, 0.324, 11.787], [4.735, 9.194, 8.984], [1.142, 10.604, 13.103], [6.748, 2.186, 5.439], [9.731, 2.1, 11.326], [2.865, 2.581, 6.442], [6.34, 3.605, 7.55], [8.898, 7.745, 6.364], [1.711, 3.65, 6.005], [1.023, 4.974, 6.616], [5.766, 0.5, 7.206], [9.043, 2.012, 15.257], [0.362, 4.649, 12.506], [5.43, 6.338, 6.081], [4.28, 2.982, 5.802], [6.175, 2.318, 11.123], [6.027, 9.98, 8.456], [9.657, 0.68, 8.136], [9.936, 4.514, 9.89], [5.428, 6.012, 7.696], [2.886, 7.628, 7.932], [1.308, 4.886, 8.218], [10.144, 6.462, 16.201], [0.995, 6.431, 10.656], [9.919, 5.189, 6.425], [6.656, 0.332, 9.617], [9.555, 6.949, 12.503], [6.574, 5.019, 8.333], [10.076, 2.051, 8.93], [5.82, 3.424, 6.009], [1.577, 3.007, 10.284], [6.419, 0.728, 11.155], [9.299, 7.272, 15.086], [0.515, 6.24, 12.213], [6.456, 7.503, 5.651], [3.366, 1.14, 10.296], [7.085, 7.508, 13.816], [7.07, 8.876, 7.865], [1.024, 9.733, 14.501], [5.558, 3.799, 10.896], [6.475, 4.712, 9.896], [8.518, 6.748, 13.757], [3.534, 10.338, 11.246], [9.365, 0.471, 11.131], [3.097, 2.569, 8.042], [2.08, 8.963, 5.846], [1.762, 10.338, 6.676], [2.645, 7.499, 6.327], [8.332, 1.097, 7.326], [2.472, 10.2, 8.12], [7.482, 9.965, 5.506], [10.321, 6.966, 8.375], [2.848, 9.053, 10.45], [4.007, 6.961, 5.638], [0.413, 5.723, 9.322], [2.652, 10.369, 12.592], [2.395, 1.121, 5.921], [9.451, 10.351, 9.581], [4.096, 3.662, 10.211], [0.201, 0.15, 7.006], [9.241, 6.435, 7.254], [7.943, 5.784, 7.946], [10.466, 2.986, 10.147], [3.154, 8.936, 8.854], [-0.028, 10.191, 12.052], [3.016, 2.591, 9.668], [5.884, 4.93, 5.353], [5.278, 4.892, 22.656], [5.28, 8.393, 22.65], [7.805, 1.399, 22.85], [5.616, 8.468, 20.372], [7.802, 8.397, 22.847], [4.021, 1.392, 24.233], [2.241, 3.008, 19.262], [9.271, 4.895, 24.245], [2.551, 8.389, 22.84], [6.578, 6.592, 21.01], [1.34, 6.616, 21.011], [0.03, 1.405, 22.652], [2.542, 3.791, 14.558], [0.503, 1.75, 18.799], [4.022, 4.89, 24.239], [6.404, 4.339, 14.052], [7.549, 2.987, 18.827], [5.311, 3.144, 24.613], [1.042, 2.296, 16.161], [0.027, 4.892, 22.662], [9.271, 8.396, 24.234], [7.967, 6.504, 19.038], [-0.072, 5.037, 20.524], [2.872, 3.138, 24.668], [6.324, 5.017, 18.734], [9.459, 7.005, 20.304], [0.063, 10.147, 24.596], [4.296, 8.019, 14.723], [1.439, 10.143, 23.129], [0.029, 8.391, 22.652], [2.555, 1.395, 22.843], [2.872, 10.14, 24.654], [9.532, 9.761, 19.981], [5.205, 1.324, 20.53], [5.254, 5.069, 20.549], [0.907, 3.159, 20.941], [8.121, 6.65, 24.667], [9.274, 1.396, 24.237], [5.282, 1.402, 22.654], [1.435, 3.142, 23.142], [9.273, 6.409, 17.54], [5.31, 10.143, 24.601], [6.174, 3.196, 20.808], [6.687, 6.645, 23.139], [10.233, 1.123, 20.513], [7.802, 4.896, 22.859], [1.156, 4.917, 18.929], [2.872, 6.645, 24.665], [5.302, 5.285, 16.911], [6.69, 10.147, 23.137], [8.588, 4.642, 19.89], [3.542, 6.46, 17.271], [6.9, 1.498, 15.519], [3.574, 3.982, 17.024], [4.02, 8.39, 24.229], [1.435, 6.64, 23.141], [8.124, 10.146, 24.665], [2.571, 6.457, 19.029], [0.061, 6.647, 24.613], [6.687, 3.146, 23.144], [3.407, 2.039, 20.475], [4.186, 7.003, 20.116], [9.215, 3.438, 17.729], [1.258, 10.11, 21.063], [4.787, 5.321, 14.91], [10.266, 10.297, 17.053], [6.389, 10.207, 21.085], [2.78, 9.856, 16.896], [8.123, 3.145, 24.673], [5.311, 6.644, 24.605], [0.063, 3.142, 24.616], [2.551, 4.891, 22.856], [0.374, 5.166, 15.578], [9.795, 1.808, 17.063], [0.996, 7.444, 16.374], [1.131, 9.348, 16.318], [5.426, 9.514, 16.884], [8.493, 1.897, 20.118], [6.661, 2.444, 13.847], [6.443, 3.729, 16.191], [1.668, 6.786, 13.235], [8.241, 5.132, 13.917], [2.784, 6.157, 14.918], [6.793, 10.123, 14.899], [2.993, 2.616, 15.98], [1.033, 1.651, 13.488], [1.363, 8.175, 18.935], [5.66, 1.692, 18.568], [4.398, 10.793, 17.689], [0.302, 8.497, 20.457], [4.598, 1.482, 15.882], [3.542, 4.618, 19.676], [6.002, 8.38, 15.258], [2.942, 1.703, 17.835], [7.906, 1.355, 17.408], [5.535, 4.565, 12.302], [4.41, 10.027, 19.458], [0.074, 3.388, 14.146], [6.906, 8.152, 18.993]]}, "run_times": ["melt and quench of 2 cells with the learned potential PET-MAD, 64 runs (171 atoms): 2,213 to 5,624 s each on 4 vCPUs (AMD EPYC, Intel Xeon).", "r²SCAN relaxation, 128 runs (171 atoms): 453 to 12,162 s each on 16 vCPUs (AMD EPYC, Intel Xeon).", "HSE06 single point, 4 runs (171 atoms): 829 to 1,451 s each on 16 vCPUs (Intel Xeon)."]}